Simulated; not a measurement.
{"formula": "BaRu2Ga9", "space_group": "P6/mmm", "property": "orbital make-up of the electronic states", "method": {"name": "r²SCAN, with Löwdin's projections of the states", "program": "our DFT code", "known_error": "In our tests on 61 crystals, our DFT code and VASP agreed within 0.05 eV on a centre and 1 point on a share nine times in ten, but another choice of orbitals often changes a share by 10 to 60% of itself, and typically moves a centre by 0.1 eV, or by 0.3 for an early metal's d and 0.7 for a metal's p."}, "notes": ["Our DFT code projects the states on free atoms' orbitals, made orthogonal by Löwdin's method, and our own script averages over energy, so counts and shares are approximate.", "A shell's centre is the mean energy of the middle 80% of its filled states, over all its element's atoms, and its marks are the means around their 10% and 90% points. Its count includes its share of the bonds, so a formally empty shell has one too.", "Energies are from the Fermi level, and states are counted down to −12 eV, or −17 for Ba 5p, Ga 4s and Ga 4p. A shell may have gaps between its marks, so its centre is a mean and needn't be a level. Weight in a distant band can pull a mark far out, and the centre too.", "Densities of states are of both spins, and are converged to about 5%, except beside narrow peaks and in dips. Those at the Fermi level are averaged over about 0.1 eV, so beside a steep edge they take in its tail.", "The rest of the states lies in shells that aren't named, such as most elements' outer s, or in no orbital, as between the atoms. Most metals' empty p shells aren't projected on, so their neighbours' counts and shares take in part of that weight.", "The empty d shell of Ba is projected on for the shares, and not for the counts.", "The d shell of Ba is wide enough to take in part of the neighbours' states, so its weight at the Fermi level can be too high.", "These states are calculated without spin–orbit coupling, which would split Ba 5p."], "structure": {"cell": {"a": 8.189, "c": 3.917}, "sites": [["Ba", "1a", 0, 0, 0], ["Ru", "2c", "1/3", "2/3", 0], ["Ga", "3f", 0.5, 0, 0], ["Ga", "6m", 0.2074, 0.4148, 0.5]], "relaxed_in": "r²SCAN", "starting_structure": "a calculated one from the Alexandria database"}, "values": {"filled_shells": {"Ba 5p": {"electrons_per_atom": 5.9, "centre_eV": -13.83, "lower_mark_eV": -14.1, "upper_mark_eV": -13.0}, "Ru 4d": {"electrons_per_atom": 7.5, "centre_eV": -2.57, "lower_mark_eV": -5.0, "upper_mark_eV": -0.7}, "Ga 4s": {"electrons_per_atom": 1.1, "centre_eV": -6.08, "lower_mark_eV": -9.4, "upper_mark_eV": -2.5}, "Ga 4p": {"electrons_per_atom": 2.0, "centre_eV": -3.32, "lower_mark_eV": -8.3, "upper_mark_eV": -0.5}}, "states_at_the_fermi_level_per_eV_per_atom": 0.34, "mean_states_per_eV_per_atom_in_ranges_from_the_fermi_level": {"−1.5 to 0 eV": 0.53, "−0.3 to 0 eV": 0.48, "0 to 0.3 eV": 0.23, "0 to 1.5 eV": 0.21}, "shares_at_the_fermi_level_percent": {"Ga 4p": 62, "Ru 4d": 26, "Ga 4s": 6, "Ba 5d": 4, "the rest": 3}, "states_at_the_fermi_level_per_eV_per_atom_of_its_element": {"Ba 5d": 0.15, "Ru 4d": 0.53, "Ga 4s": 0.025, "Ga 4p": 0.28}}, "ground_state": {"method": "r²SCAN", "program": "our DFT code", "energy_above_hull_meV_per_atom": 65, "magnetic_order": "none"}, "notes_on_the_results": {"notes": ["Within 1.5 eV of the Fermi level the density of states, per eV and atom and averaged over about 0.1 eV, is highest (0.70) at −0.75 eV. Within 1.5 eV of the Fermi level it is lowest (0.18) at +0.45 eV."]}, "run_times": {"this_property": ["Our DFT code, r²SCAN single point with density of states, 2 runs (12 atoms, 225 k-points, 1,700-point k-mesh for the density of states): 16 to 19 s each on 16 vCPUs.", "Of these, the runs added for the analysis of the shells (methods run: r²SCAN) used 5.1 vCPU-minutes.", "Of these, the runs added for the analysis of the Fermi level (methods run: r²SCAN) used 4.3 vCPU-minutes.", "A calculation may also rest on runs that weren't added for it."]}}